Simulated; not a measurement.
{"formula": "C8H20Br4N2Pb", "space_group": "P2_1/c", "property": "refractive index and optical absorption", "method": {"name": "r²SCAN with spin–orbit coupling, by independent particles, with the shift that would give HSE06's gap without the coupling, and without excitons, local fields or phonons", "program": "dft", "known_error": "In our tests it missed 15 measured gaps of compounds of Tl, Pb or Bi by 0.4 eV on average, mostly too low, and eight refractive indices were 4% too high."}, "notes": ["Each transition is smeared by 0.1 eV, which limits how well an onset is placed.", "Local fields would lower the index and the absorption most for light polarised perpendicular to its layers. In our tests on four layered semiconductors, that index less the one within the layers was 0.2 to 0.6 too high, so a large birefringence may be half the real one, and a small one many times too small or of the wrong sign.", "If this is a halide perovskite, its gap with the coupling is far too narrow: in our tests by 0.5 eV with germanium, and in static cubic cells by 1.1 to 2.1 with tin and 1.5 with lead.", "The remaining notes are on the crystal's structure and ground state.", "Without spin–orbit coupling, the gap in r²SCAN+rVV10 of a halide of Tl or Pb is typically about 10% too narrow.", "With spin–orbit coupling a gap in r²SCAN+rVV10 is usually too narrow, so it needn't be nearer the real one than the gap without."], "structure": {"cell": {"a": 11.909, "b": 8.15, "c": 8.235, "beta": 96.5}, "sites": [["N", "4e", 0.2035, 0.0803, 0.6221], ["H", "4e", 0.1184, 0.0579, 0.6119], ["H", "4e", 0.2158, 0.1973, 0.5783], ["H", "4e", 0.206, 0.5749, 0.9196], ["H", "4e", 0.2315, 0.0781, 0.7459], ["H", "4e", 0.2678, 0.6576, 0.1072], ["H", "4e", 0.3617, 0.1141, 0.4052], ["H", "4e", 0.3788, 0.6666, 0.7982], ["H", "4e", 0.4131, 0.1747, 0.6997], ["H", "4e", 0.4455, 0.7328, 0.9889], ["H", "4e", 0.4645, 0.5267, 0.2328], ["Pb", "2a", 0, 0, 0], ["C", "4e", 0.2613, 0.5475, 0.0313], ["C", "4e", 0.3759, 0.0112, 0.4917], ["C", "4e", 0.4336, 0.6267, 0.9065], ["C", "4e", 0.4523, 0.0719, 0.6415], ["Br", "4e", -0.0028, 0.685, 0.1864], ["Br", "4e", 0.2549, 0.0272, 0.0252]], "relaxed_in": "r²SCAN+rVV10", "starting_structure": "a measured one from the Crystallography Open Database"}, "values": {"refractive_index_at_long_wavelengths": 1.87, "electronic_permittivity": 3.51, "refractive_index_at_589_nm": 2.0, "refractive_index_at_589_nm_by_polarisation": {"nearly perpendicular to the bc plane": 1.9, "along b": 2.05, "at 3° from c": 2.05}, "birefringence_at_long_wavelengths": 0.063, "birefringence_at_589_nm": 0.148, "abbe_number": null, "onset_of_direct_absorption_at_1_per_μm_eV": 2.32, "onset_above_band_gap_eV": 0.0, "onset_of_direct_absorption_at_10_per_μm_eV": 3.53, "direct_absorption_at_589_nm_per_μm": 0, "efficiency_of_an_ideal_solar_cell_0.5_μm_thick_by_direct_absorption_percent": 15.2}, "ground_state": {"method": "r²SCAN+rVV10", "program": "dft", "energy_above_hull_meV_per_atom": 46, "magnetic_order": "none"}, "notes_on_the_results": {"notes": ["Every transition is moved up by 0.32 eV, which without the coupling would make the least direct gap 3.24 eV, as in HSE06. The coupling narrows r²SCAN's least direct gap by 0.92 eV, to 2.00 eV, which the shift makes 2.32 eV. It narrows r²SCAN's band gap by 0.92 eV, and the same change turns the 3.23 eV in HSE06 into 2.32 eV.", "Some polarisation reaches 1 per μm at 2.32 eV, and at 3.04 eV all of them do, a spread of 0.72 eV. The first polarisation lies along b and the last perpendicular to the bc plane, 90° apart.", "Up to 9 eV, the mean ε₂, smoothed by 0.1 eV, has peaks of 0.62 at 2.7 eV, 1.6 at 3.7 eV and 2.1 at 4.5 eV.", "The mean index rises by 0.0968 from 656 to 486 nm, for an Abbe number of 10.4, which doesn't count, since the crystal absorbs at or near those wavelengths.", "Sunlight (AM1.5G) offers 8.7 mA/cm² above the band gap of 2.32 eV, of which a film 500 nm thick on a mirror, with no reflection at its front, absorbs 8.2. With only the radiative loss of a perfect absorber with that gap, a film's efficiency would be 15.2%.", "Without the coupling, by the same functional and shift, absorption would reach 1 per μm at 3.24 eV, which is 0.01 eV above its band gap of 3.23 eV; the spread between polarisations would be 1.07 eV; the index at 589 nm would be 1.91; the Abbe number would be 15.3; a film's efficiency would be 2.6%."]}, "run_times": {"this_property": ["r²SCAN single point, 2 runs (70 atoms): 8 s (12 k-points) and 20 s (60 k-points) on 16 vCPUs (AMD EPYC).", "r²SCAN single point with band energies, 2 runs (70 atoms, 12 k-points): 18 s (bands at 29 k-points) and 33 s (bands at 80 k-points) on 16 vCPUs (AMD EPYC).", "HSE06 single point with band energies (70 atoms, 12 k-points, bands at 3 k-points): 33 s on 32 vCPUs (AMD EPYC).", "r²SCAN+SOC single point with band energies (70 atoms, 12 k-points, with a search for the band edges over many further k-points): 46 s on 16 vCPUs (AMD EPYC).", "r²SCAN+SOC single point with independent-particle optics (70 atoms, 24 k-points, 192-point k-mesh for the optics, 572 bands): 12 min on 16 vCPUs (AMD EPYC).", "r²SCAN single point with independent-particle optics, 2 runs (70 atoms, 24 k-points, 286 bands): 46 s (12-point k-mesh for the optics, k·p interpolation between the k-points) and 1.7 min (192-point k-mesh for the optics) on 16 vCPUs (AMD EPYC).", "Together these used 4.6 vCPU-hours."]}}